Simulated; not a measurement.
{"formula": "Sr3Mn2O6", "space_group": "I4/mmm", "property": "electronic permittivity and Born charges", "method": {"name": "HSE06 perturbation theory, with the ions held, on the structure from r²SCAN+U (U = 1.7 eV on Mn), in its magnetic order and averaged over that order's domains", "program": "dft", "known_error": "In our tests of HSE06 on 15 magnetic insulators, beside four in which it gave no value or didn't finish, the electronic permittivity was typically 6% from the measured one, and no crystal's mean error was much over 10%, except in two compounds of Eu, whose values were 20 and 51% too high."}, "notes": ["The indices and the reflectance, at normal incidence, hold well below the gap and above the vibrations, and the polarisability is by Clausius and Mossotti's relation. A single permittivity is a mean over directions, and the single index and the reflectance follow from the mean electronic permittivity. The principal indices are listed lowest first, and the birefringence is their spread.", "Tensors have x along a and y in the plane of a and b, and a Born tensor is that of the atom at its site's listed position, with a row for each direction of the field. An element's sites are numbered in the structure's order.", "The structure's stability wasn't tested in HSE06.", "The remaining notes are on the crystal's structure and ground state.", "In our tests on oxides, the gap in r²SCAN with a U missed measured ones by 0.5 eV on average, and was about as often too wide as too narrow.", "r²SCAN+U can choose the wrong magnetic order, or give one to a crystal that really has none."], "caution": "Some of these results are doubtful; see the notes after them.", "values": {"electronic_permittivity": 4.39, "refractive_index": 2.1, "principal_refractive_indices": [2.025, 2.13, 2.13], "birefringence": 0.106, "reflectance_below_the_gap": 0.125, "electronic_polarisability_Å3_per_formula_unit": 18.8, "electronic_permittivity_tensor": [[4.54, 0, 0], [0, 4.54, 0], [0, 0, 4.1]], "born_charges_e": [{"site": "Sr1", "mean": 2.49, "tensor": [[2.18, 0, 0], [0, 2.18, 0], [0, 0, 3.13]]}, {"site": "Sr2", "mean": 2.49, "tensor": [[2.4, 0, 0], [0, 2.4, 0], [0, 0, 2.65]]}, {"site": "Mn", "mean": 3.59, "tensor": [[4.46, 0, 0], [0, 4.46, 0], [0, 0, 1.85]]}, {"site": "O1", "mean": -2.35, "tensor": [[-1.97, 0, 0], [0, -1.97, 0], [0, 0, -3.13]]}, {"site": "O2", "mean": -2.48, "tensor": [[-4.32, 0, 0], [0, -1.67, 0], [0, 0, -1.47]]}]}, "structure": {"cell": {"a": 3.807, "c": 20.427}, "sites": [["Sr", "2a", 0, 0, 0], ["Sr", "4e", 0, 0, 0.1843], ["Mn", "4e", 0, 0, 0.4029], ["O", "4e", 0, 0, 0.3045], ["O", "8g", 0, 0.5, 0.0839]], "relaxed_in": "r²SCAN+U (U = 1.7 eV on Mn)", "starting_structure": "a calculated one from the Alexandria database"}, "ground_state": {"method": "r²SCAN+U", "program": "dft", "energy_above_hull_meV_per_atom": 27, "magnetic_order": "antiferromagnetic"}, "notes_on_the_results": {"notes": ["Where the gap without exact exchange is narrow or closed, as it is here, HSE06's electronic permittivity can be far off.", "The remaining notes are on the crystal's structure and ground state.", "Another structure of this formula, one built by analogy with a form of Sr₃Co₂O₆, in space group R-3c, lies 23 meV per atom below the crystal.", "In rougher runs, whose k-points may differ, another magnetic order lies only 1.7 meV per Mn above the one that is given, and has a gap in r²SCAN+U that is about 0.8 eV narrower."]}, "run_times": {"this_property": ["HSE06 single point (22 atoms, 32 k-points, spin-polarised): 2.6 min on 16 vCPUs (AMD EPYC).", "HSE06 DFPT permittivity and Born charges with their ground state (22 atoms, 32 k-points, further k-points of its own for the field's response, spin-polarised): 3.0 min on 32 vCPUs (AMD EPYC).", "Together these used 2.3 vCPU-hours."]}}